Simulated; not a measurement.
{"formula": "ScZrCo2", "space_group": "Fm-3m", "property": "plasma frequency and Fermi velocity", "method": {"name": "r²SCAN", "program": "The DFT code and BoltzTraP2 26.3.1", "known_error": "In our tests on 28 metals, its plasma frequencies missed the measured ones by 13% in the median and were mostly too high, most of all in the magnets Fe and FeSn, at 1.7 and 2.6 times the measured."}, "notes": ["BoltzTraP2 interpolated the bands from 120 irreducible k-points. The sums over the Fermi surface are at 300 K, without spin–orbit coupling. The plasma frequency is Drude's, unscreened. All electrons are taken to have one mean free path λ, which isn't calculated. Correlations that make electrons heavier are left out.", "These are the figures of the magnetic order that is given, and can change much with that order.", "The remaining notes are on the crystal's structure and ground state.", "r²SCAN can give a metal moments that are too large, or that the real one lacks, and can choose the wrong order."], "structure": {"cell": {"a": 6.346}, "sites": [["Sc", "4a", 0, 0, 0], ["Zr", "4b", 0.5, 0.5, 0.5], ["Co", "8c", 0.25, 0.25, 0.25]], "relaxed_in": "r²SCAN", "starting_structure": "a calculated one from the Materials Project"}, "values": {"plasma_frequency_eV": 4.58, "rms_fermi_velocity_1e5_m_per_s": 5.61, "resistivity_times_mean_free_path_1e-16_ohm_m2": 13.4, "spin_polarisation_of_current_percent": 60}, "ground_state": {"method": "r²SCAN", "program": "dft", "energy_above_hull_meV_per_atom": 0, "magnetic_order": "ferromagnetic"}, "notes_on_the_results": {"notes": ["The mean plasma frequency is 4.09 eV for the majority spin and 2.06 eV for the minority spin, which add in squares. In these sums the two spins have 0.31 and 0.10 states per eV and atom, with root-mean-square velocities of 5.76 and 5.09 × 10⁵ m/s. With one relaxation time, the current's spin polarisation is 60%, in favour of the majority spin."]}, "run_times": {"this_property": ["r²SCAN single point with band energies, 2 runs (4 atoms, 15×15×15 k-mesh, spin-polarised): 15 s (bands at 56 k-points) and 22 s (bands at 120 k-points) on 4 vCPUs (AMD EPYC).", "r²SCAN single point with band energies (4 atoms, 15×15×15 k-mesh, bands at 320 k-points, spin-polarised): 11 s on 16 vCPUs (AMD EPYC).", "BoltzTraP2, band interpolation and Boltzmann transport, 2 runs (4 atoms, 6 bands): 8 s (56 irreducible k-points) and 8 s (120 irreducible k-points) on 4 vCPUs (AMD EPYC).", "Together these used 6.5 vCPU-minutes."]}}